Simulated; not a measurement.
{"formula": "Ga0.733As0.267P", "space_group": "F-43m", "property": "random alloy", "of": {"alloy": "Ga1-xAsxP", "x": 0.267}, "method": {"name": "r²SCAN on a special quasirandom cell of 60 atoms, at 0 K and without the entropy of mixing; the gap is HSE06's without spin–orbit coupling, from that cell's highest filled level to its lowest empty one", "program": "The DFT code, and icet 4.0 for the arrangement", "known_error": "In our tests on 27 semiconductors to which it gave under 1 eV, HSE06 missed the measured gap by 0.2 eV on average."}, "notes": ["The gap is that of one small arrangement, whose outermost levels may lie on a few atoms, so it can differ in a larger cell.", "Neither end member was found to have moments, and the cell was calculated without spin.", "The distances are means over each shared site's 4 nearest atoms in the structure that is given, and leave out any bond that the cell has formed since."], "caution": "Some of these results are doubtful; see the notes after them.", "values": {"band_gap_eV": 0.74, "mixing_energy_meV_per_atom": 11.2, "interaction_parameter_eV_per_shared_site": 0.115, "formation_energy_eV_per_atom": -0.22, "density_g_per_cm3": 4.03, "volume_Å3_per_atom": 21.02, "volume_above_vegards_law_percent": -0.9, "mean_lengths_of_the_given_structures_bonds_Å": {"Ga–P": 2.37, "As–P": 2.54}}, "structure": {"cell": {"a": 5.533}, "sites": [[{"Ga": 0.733, "As": 0.267}, "4a", 0, 0, 0], ["P", "4c", 0.25, 0.25, 0.25]], "relaxed_in": "r²SCAN", "starting_structure": "one between the relaxed GaP and AsP, both begun in the structure of GaP, which is a measured one from the Crystallography Open Database"}, "ground_state": {"method": "r²SCAN", "program": "dft", "energy_above_hull_meV_per_atom": 165}, "notes_on_the_results": {"notes": ["The cell didn't keep the structure that is given, since its atoms moved up to 0.9 Å from their sites and it was strained by 7%, so its values are those of a distorted form.", "By a learned potential, AsP would distort in this structure and gain 386 meV per atom. Its energy and volume leave that out, while the alloy's cell was free to distort, so the mixing energy may be too low, and the departure from Vegard's law may be the distortion's.", "Among measured and predicted phases the hull is of GaP (F-43m), As and P, and lies 154 meV per atom below the end members in this structure, from which the mixing energy is taken.", "The structure is the supercell's average, in GaP's symmetry, and the atoms lie up to 0.93 Å from its sites. A learned potential took the relaxation's first steps, and DFT finished it.", "The formation energy is relative to black As (not its usual form), α-Ga and black P (measured enthalpies usually start from red P or else from white P, which lies higher)."]}, "run_times": {"this_property": ["r²SCAN single point, 2 runs (2 atoms): 5 s (1,024 k-points) and 6 s (6×6×6 k-mesh, spin-polarised) on 4 vCPUs (Intel Xeon).", "r²SCAN relaxation (2 atoms, 6×6×6 k-mesh, 4 steps): 5 s on 4 vCPUs (Intel Xeon).", "r²SCAN single point with band energies, 3 runs (2 atoms, 6×6×6 k-mesh): from 4 s (bands at 69 k-points) to 5 s (bands at 13 k-points) on 4 vCPUs (Intel Xeon), summing to 13 s.", "The learned potential PET-MAD, first guess at the structure, which DFT may not use (2 atoms): 11 s on 4 vCPUs (AMD EPYC).", "r²SCAN single point, 7 runs: from 4 s (2 atoms, 10×10×10 k-mesh, light settings) to 9 s (4 atoms, 500 k-points, spin-polarised, light settings) on 4 vCPUs (AMD EPYC), summing to 45 s.", "r²SCAN single point (60 atoms, 96 k-points): 3.3 min on 16 vCPUs (AMD EPYC).", "r²SCAN relaxation, 5 runs (2 atoms): from 6 s (9×9×9 k-mesh, 2 steps) to 11 s (16×16×16 k-mesh, 4 steps) on 4 vCPUs (AMD EPYC), summing to 45 s.", "r²SCAN relaxation (60 atoms, 36 k-points, 4 steps): 1.9 min on 16 vCPUs (AMD EPYC).", "r²SCAN single point with band energies (2 atoms, 1,024 k-points, bands at 145 k-points): 6 s on 4 vCPUs (AMD EPYC).", "r²SCAN single point with band energies, 5 runs (60 atoms, 3×3×3 k-mesh): from 86 s (bands at 15 k-points) to 3.5 min (bands at 89 k-points) on 16 vCPUs (AMD EPYC), summing to 11 min.", "The learned potential PET-MAD, relaxations of the shaken end members, with the choice of their supercell (60 atoms): 2.6 min on 4 vCPUs (AMD EPYC).", "icet and the learned potential PET-MAD, search for a special quasirandom structure, and its relaxation to start DFT from (60 atoms): 68 s on 4 vCPUs (Intel Xeon).", "r²SCAN relaxation, unconverged, 2 runs (60 atoms, 36 k-points): 4.0 min (6 steps) and 4.6 min (7 steps) on 16 vCPUs (AMD EPYC).", "HSE06 single point with band energies (60 atoms, 4 k-points, bands at 6 k-points): 2.0 min on 32 vCPUs (AMD EPYC).", "Together these used 8.0 vCPU-hours.", "Its runs, timed or not, include those on its pure end members."]}}